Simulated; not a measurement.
{"formula": "MgPd3Ga2", "space_group": "P4/mmm", "property": "orbital make-up of the electronic states", "method": {"name": "r²SCAN, with Löwdin's projections of the states", "program": "our DFT code", "known_error": "In our tests on 61 crystals, our DFT code and VASP agreed within 0.05 eV on a centre and 1 point on a share nine times in ten, but another choice of orbitals often changes a share by 10 to 60% of itself, and typically moves a centre by 0.1 eV, or by 0.3 for an early metal's d and 0.7 for a metal's p."}, "notes": ["Our DFT code projects the states on free atoms' orbitals, made orthogonal by Löwdin's method, and our own script averages over energy, so counts and shares are approximate.", "A shell's centre is the mean energy of the middle 80% of its filled states, over all its element's atoms, and its marks are the means around their 10% and 90% points. Its count includes its share of the bonds, so a formally empty shell has one too.", "Energies are from the Fermi level, and states are counted down to −12 eV, or −17 for Ga 4s and Ga 4p. A shell may have gaps between its marks, so its centre is a mean and needn't be a level. Weight in a distant band can pull a mark far out, and the centre too.", "Densities of states are of both spins, and are converged to about 5%, except beside narrow peaks and in dips. Those at the Fermi level are averaged over about 0.1 eV, so beside a steep edge they take in its tail.", "The rest of the states lies in shells that aren't named, such as most elements' outer s, or in no orbital, as between the atoms. Most metals' empty p shells aren't projected on, so their neighbours' counts and shares take in part of that weight."], "caution": "The crystal's structure or ground state is in some doubt; see the notes after the results.", "structure": {"cell": {"a": 3.068, "c": 9.54}, "sites": [["Mg", "1a", 0, 0, 0], ["Pd", "1d", 0.5, 0.5, 0.5], ["Pd", "2h", 0.5, 0.5, 0.1864], ["Ga", "2g", 0, 0, 0.3368]], "relaxed_in": "r²SCAN", "starting_structure": "a calculated one from the Alexandria database"}, "values": {"filled_shells": {"Pd 4d": {"electrons_per_atom": 9.4, "centre_eV": -3.6, "lower_mark_eV": -5.3, "upper_mark_eV": -2.1}, "Ga 4s": {"electrons_per_atom": 1.1, "centre_eV": -7.58, "lower_mark_eV": -9.8, "upper_mark_eV": -2.3}, "Ga 4p": {"electrons_per_atom": 2.2, "centre_eV": -4.18, "lower_mark_eV": -8.1, "upper_mark_eV": -0.7}}, "states_at_the_fermi_level_per_eV_per_atom": 0.35, "mean_states_per_eV_per_atom_in_ranges_from_the_fermi_level": {"−1.5 to 0 eV": 0.34, "−0.3 to 0 eV": 0.37, "0 to 0.3 eV": 0.32, "0 to 1.5 eV": 0.28}, "shares_at_the_fermi_level_percent": {"Pd 4d": 33, "Ga 4p": 29, "Ga 4s": 10, "the rest": 27}, "states_at_the_fermi_level_per_eV_per_atom_of_its_element": {"Pd 4d": 0.23, "Ga 4s": 0.1, "Ga 4p": 0.3}}, "ground_state": {"method": "r²SCAN", "program": "our DFT code", "energy_above_hull_meV_per_atom": 47, "magnetic_order": "none"}, "notes_on_the_results": {"notes": ["Within 1.5 eV of the Fermi level the density of states, per eV and atom and averaged over about 0.1 eV, is highest (0.49) at −0.85 eV. It stays above half of that from −1.13 to +1.23 eV. Within 1.5 eV of the Fermi level it is lowest (0.15) at −1.45 eV.", "The remaining notes are on the crystal's structure and ground state.", "Another structure of this formula, one from Alexandria in space group P-3m1, lies 23 meV per atom below the crystal."]}, "run_times": {"this_property": ["Our DFT code, r²SCAN single point with density of states (6 atoms, 576 k-points, 3,087-point k-mesh for the density of states): 46 s on 4 vCPUs (Intel Xeon)."]}}